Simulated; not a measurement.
{"formula": "BaSnS2", "space_group": "P2_1/c", "property": "an insulator's quasiparticle gap, with spin–orbit coupling", "method": {"name": "G₀W₀ with spin–orbit coupling, starting from the crystal as relaxed in r²SCAN+rVV10", "program": "dft", "run_in": "G₀W₀ with spin–orbit coupling", "as_run": ["G₀W₀ from r²SCAN, by the DFT code, on the structure that r²SCAN+rVV10 relaxed in the DFT code, with the screening's full dependence on frequency and without phonons. Each band edge is then moved as spin–orbit coupling moves it in r²SCAN."], "by_quantity": ["band gap, least direct gap: G₀W₀ from r²SCAN, plus r²SCAN's shift by spin–orbit coupling"], "in_general": "One step of many-body perturbation theory corrects the band edges, usually r²SCAN's. With elements beyond Ni, each then moves as spin–orbit coupling moves it in r²SCAN. Excitons and phonons are left out. On 23 heavy-atom crystals it missed measured gaps by 0.2 eV on average and 0.9 at worst, mostly too wide. Beyond those, CsF's was 0.8 too narrow. Copper's filled d levels make gaps about 1 eV too narrow, probably partly because our basis is incomplete. The DFT code calculates the quasiparticle levels, and r²SCAN's with and without the coupling. Our own scripts extrapolate the first in plane waves and k-points, interpolate them onto the crystal's denser bands, and add the coupling's effect.", "caveats": ["No parameter was fitted to measurement, but r²SCAN is G₀W₀'s usual start here because it came nearest to measured gaps in tests, which may have included this crystal."]}, "notes": ["G₀W₀ from r²SCAN, by the DFT code, on the structure that r²SCAN+rVV10 relaxed in the DFT code, with the screening's full dependence on frequency and without phonons. Each band edge is then moved as spin–orbit coupling moves it in r²SCAN."], "caution": "Some of these results are doubtful; see the notes after them.", "structure": {"cell": {"a": 6.102, "b": 12.155, "c": 6.262, "beta": 97.26}, "sites": [["Ba", "4e", 0.063, 0.1188, 0.2594], ["Sn", "4e", 0.4527, 0.6317, 0.6979], ["S", "4e", 0.1311, 0.125, 0.7669], ["S", "4e", 0.4221, 0.6605, 0.1061]], "relaxed_in": "r²SCAN+rVV10", "starting_structure": "a measured one from the Crystallography Open Database"}, "values": {"band_gap_by_G₀W₀_plus_r²SCAN's_shift_by_spin–orbit_coupling_in_eV": 2.78, "least_direct_gap_by_G₀W₀_plus_r²SCAN's_shift_by_spin–orbit_coupling_in_eV": 2.93, "excess_of_the_least_direct_gap_over_the_band_gap_by_G₀W₀_plus_r²SCAN's_shift_by_spin–orbit_coupling_in_eV": 0.14}, "notes_on_the_results": {"notes": ["Band gap in G₀W₀, with spin–orbit coupling: 2.78 eV, indirect, from a point near k = (0.47, 0, −0.35) to the zone-boundary point k = (0.5, 0, 0). The least direct gap is 2.93 eV, at the zone-boundary point k = (0.5, 0, 0). Here k is in the reciprocal axes of the conventional cell. Without the coupling the band gap is 2.80 eV. The steps and the error that follow are of that gap.", "In r²SCAN without rVV10, G₀W₀'s two edge states lie 2.05 eV apart. With bare exact exchange in place of r²SCAN's exchange and correlation they would lie 7.1 eV apart, so screening takes back 4.3 eV. The quasiparticles' weights Z are 0.77 at the top and 0.80 at the bottom.", "Convergence: 16 k-points, with the screening and the empty bands cut off at 100 eV, give an unconverged 2.69 eV. Extrapolating the mesh, from 8 and 16 points, changes that by −0.01 eV. Extrapolating the basis, by runs with harder PAW files and cutoffs of up to 260 eV on a coarser mesh, and by a remainder that is fitted to higher cutoffs in small cells, changes it by +0.12 eV. An edge lies between the mesh's points, where the correction is interpolated. The numerical error is about ±0.06 eV, mostly from the basis."], "on_the_method": {"caveats": ["An edge lies between the mesh's points, where the correction is interpolated. The numerical error is about ±0.06 eV, mostly from the basis."], "uncertainty_of_the_calculation": {"band gap": "0.06 eV"}}}, "run_times": {"this_calculation": ["G₀W₀@r²SCAN quasiparticle energies with their ground state, 3 runs (16 atoms): from 20 s (8 k-points, 1,118 bands, 100 eV screening cutoff) to 2.2 min (16 k-points, 1,118 bands, 100 eV screening cutoff) on 16 vCPUs, summing to 3.0 min.", "G₀W₀@r²SCAN quasiparticle energies with their ground state, 2 runs (16 atoms, 2 k-points): 20 s (1,118 bands, 100 eV screening cutoff) and 34 s (1,214 bands, 105 eV screening cutoff) on 4 vCPUs (AMD EPYC).", "G₀W₀@r²SCAN quasiparticle energies with their ground state (16 atoms, 2 k-points, 4,474 bands, 260 eV screening cutoff): 89 s on 60 vCPUs (AMD EPYC).", "r²SCAN+rVV10 single point with band energies, 2 runs (16 atoms, 20 k-points): 8 s (bands at 2 k-points) and 9 s (bands at 6 k-points) on 4 vCPUs (AMD EPYC).", "r²SCAN single point (16 atoms, 20 k-points): 9 s on 4 vCPUs (AMD EPYC).", "r²SCAN single point (16 atoms, 84 k-points): 9 s on 16 vCPUs (AMD EPYC).", "r²SCAN single point with band energies, 3 runs (16 atoms, 20 k-points): from 9 s (bands at 33 k-points) to 11 s (bands at 64 k-points) on 16 vCPUs (AMD EPYC), summing to 30 s.", "r²SCAN single point with band energies, 2 runs (16 atoms, 20 k-points): 8 s (bands at 2 k-points) and 15 s (bands at 11 k-points) on 4 vCPUs (AMD EPYC).", "r²SCAN+SOC single point with band energies (16 atoms, 20 k-points, with a search for the band edges over many further k-points): 20 s on 16 vCPUs (AMD EPYC).", "Together these used 2.6 vCPU-hours."]}}